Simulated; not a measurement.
{"formula": "Mn3(SeO3)4", "space_group": "P-1", "property": "band gap", "method": {"name": "HSE06, without phonons or spin–orbit coupling", "program": "dft", "known_error": "In our tests on 44 magnetic insulators of 3d metals, HSE06 missed the measured gap, mostly an edge of absorption, by 0.7 eV on average, and was usually too wide."}, "notes": ["The least direct gap is taken within one spin.", "Coordinates of k are in the reciprocal axes of the conventional cell.", "The remaining notes are on the crystal's structure and ground state.", "r²SCAN+U+rVV10 can choose the wrong magnetic order, or give one to a crystal that really has none."], "caution": "The crystal's structure or ground state is in some doubt; see the notes after the results.", "structure": {"cell": {"a": 8.277, "b": 8.245, "c": 9.957, "alpha": 73.1, "beta": 93.73, "gamma": 57.71}, "sites": [["Mn", "1a", 0, 0, 0], ["Mn", "1b", 0, 0, 0.5], ["Mn", "2i", 0.0686, 0.2487, 0.2304], ["Mn", "2i", 0.0629, 0.6103, 0.3235], ["Se", "2i", 0.2697, 0.1933, 0.9644], ["Se", "2i", 0.2941, 0.1272, 0.5695], ["Se", "2i", 0.3071, 0.6766, 0.8355], ["Se", "2i", 0.3542, 0.7174, 0.329], ["O", "2i", 0.0479, 0.4216, 0.8647], ["O", "2i", 0.1018, 0.102, 0.6017], ["O", "2i", 0.1039, 0.7495, 0.9132], ["O", "2i", 0.1501, 0.7973, 0.1931], ["O", "2i", 0.141, 0.7261, 0.6745], ["O", "2i", 0.2011, 0.2799, 0.3846], ["O", "2i", 0.2206, 0.31, 0.6372], ["O", "2i", 0.2366, 0.9143, 0.3942], ["O", "2i", 0.2159, 0.0209, 0.9587], ["O", "2i", 0.2801, 0.1765, 0.1409], ["O", "2i", 0.3358, 0.5308, 0.4352], ["O", "2i", 0.4431, 0.4235, 0.9046]], "relaxed_in": "r²SCAN+U+rVV10 (U = 1.7 eV on Mn)", "starting_structure": "a calculated one from the Materials Project"}, "values": {"band_gap_eV": 1.85, "gap_type": "indirect", "valence_top_at": "Γ", "conduction_bottom_at": "zone-boundary point k = (0.5, 0, 0)", "least_direct_gap_eV": 1.97, "least_direct_gap_at": "zone-boundary point k = (0.5, 0, 0)", "sizes_of_the_largest_moments_within_atomic_spheres_μB": {"Mn": 4.2}}, "ground_state": {"method": "r²SCAN+U+rVV10", "program": "dft", "energy_above_hull_meV_per_atom": 42, "band_gap_eV": 0.71, "magnetic_order": "ferromagnetic", "kind_of_order_is_decided_in_this_method": false}, "notes_on_the_results": {"notes": ["Both edges belong to the majority spin.", "The remaining notes are on the crystal's structure and ground state.", "The crystal's relaxation moved far from the starting structure.", "The magnetic order is undecided, since the lowest states are too close to rank with confidence.", "The gap depends on the order: in r²SCAN+U+rVV10 and on the same k-points, another state, with opposed spins and no net moment, has a gap that is 0.22 eV wider."]}, "run_times": {"this_property": ["HSE06 single point with band energies (38 atoms, 18 k-points, bands at 7 k-points, spin-polarised): 76 s on 32 vCPUs (AMD EPYC)."]}}